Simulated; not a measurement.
{"formula": "SrGeSe2", "space_group": "C2/c", "property": "electric field gradients and quadrupole couplings", "method": {"name": "r²SCAN+rVV10", "program": "dft", "known_error": "In our tests on 74 crystals, 83 quadrupole couplings of various elements lay typically 10% from the measured ones, and within 25% four times in five, though small ones can be far off."}, "notes": ["The gradients are for atoms at rest. Vzz is the tensor's principal value of largest size. A coupling is the size of eQVzz/h, for the isotope's tabulated quadrupole moment Q (Stone, IAEA, INDC(NDS)-0833, 2021).", "The remaining notes are on the crystal's structure and ground state.", "The gap in r²SCAN+rVV10 is typically 20 to 30% too narrow, by our tests."], "values": {"sites": {"Sr": {"Vzz_1e21_V_per_m2": 1.74, "asymmetry": 0.3, "isotope": "87Sr", "quadrupole_coupling_size_MHz": 12.9, "highest_NQR_line_MHz": 2.13}, "Ge": {"Vzz_1e21_V_per_m2": 10.7, "asymmetry": 0.42, "Vzz_axis": "at 90° to its shortest bond (to Se)", "isotope": "73Ge", "quadrupole_coupling_size_MHz": 50.6, "highest_NQR_line_MHz": 8.31}, "Se": {"Vzz_1e21_V_per_m2": 16.6, "asymmetry": 0.8}}}, "structure": {"cell": {"a": 8.542, "b": 8.801, "c": 7.221, "beta": 123.76}, "sites": [["Sr", "4e", 0, 0.1305, 0.25], ["Ge", "4e", 0, 0.5868, 0.25], ["Se", "8f", 0.2224, 0.3998, 0.2384]], "relaxed_in": "r²SCAN+rVV10", "starting_structure": "a calculated one from the Alexandria database"}, "ground_state": {"method": "r²SCAN+rVV10", "program": "dft", "energy_above_hull_meV_per_atom": 87, "magnetic_order": "none"}, "notes_on_the_results": {"notes": ["By Löwdin's projections, Ge's p orbital along the axis of Vzz holds 0.55 electrons, and the two across it 0.67 each on average. These counts move charge from anions to cations, so they compare only between sites with like neighbours, and to about 0.03 electron. In our tests an imbalance of under 0.2 electron followed the gradient poorly.", "The remaining notes are on the crystal's structure and ground state.", "Another structure of this formula, one from OQMD in space group Pmc2_1, lies 45 meV per atom below the crystal."]}, "run_times": {"this_property": ["r²SCAN+rVV10 single point with electric field gradients (8 atoms, 180 k-points): 17 s on 4 vCPUs (AMD EPYC).", "r²SCAN+rVV10 single point (8 atoms, 180 k-points): 15 s on 4 vCPUs (AMD EPYC).", "Together these used 2.1 vCPU-minutes."]}}